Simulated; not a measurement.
{"subject": "A step of wet etching: the Si–Sn bond of Si(OH)₃–SnH₃, attacked in water by peracetic acid, as an oxidant, with 3 further water molecules", "context": "The cluster is a free molecule that stands for one site of SiGeSn, with no lattice to hold it. The etchant is met in mixtures of HF, H₂O₂ and acetic acid. Clusters and etchants are crossed systematically, so this needn't be a workable etch, and one step's rate isn't a film's etch rate.", "cluster_smiles": "O[Si:1](O)(O)[SnH3:2]", "etchant_smiles": "[OH:3][O:4]C(C)=O", "numbered_atoms": "1 is the centre, 2 leaves it, and 3 or an atom like it attacks, and parts from 4. Protons on N, O, S and halogens are free to move, so the names are of the starting forms.", "total_charge": 0, "method": {"search": "A learned potential (OrbMol-v2), with a correction for the solvent that we fitted to DFT, searched at random for the complexes, intermediates and saddles, with protons passing directly or by way of the other molecules. It kept only paths on which the named etchant breaks the named bond, though a water may bind the centre too, and which leave the cluster's other bonds whole. So an attack by another of the molecules, on another bond or on a capping group may be faster. Most of that search ran on a quicker network that we taught to copy the potential, which then refined the lowest. A further search sought only a 1,2-shift, in which the oxidant's O binds one end of the bond, and the other end moves on to it as the oxidant splits. All structures are closed shells, so no path by way of radicals, or of the solid's own electrons and holes, was searched.", "structures_and_vibrations": "B3LYP-D4 in PySCF, in a C-PCM continuum of water with SMD's radii (but at least 2 Å for metals), then converged the lowest candidates, followed each saddle downhill to both its ends by relaxations in short steps, and gave the vibrations, by differences of its forces. Its basis is def2-SVP on H to F, and def2-TZVP on heavier atoms without the main groups' f functions, with diffuse functions on N, chalcogens and halogens. Every structure, vibration and energy here is from DFT or beyond. ", "energies": "Final energies are single points by PySCF, in the def2-TZVPD basis with density fitting, in SMD's continuum of water at 25 °C, with SMD18's radii for Br and I and at least 2 Å for each metal. Elements past Kr have def2's scalar-relativistic core potentials, and there is no other relativity, no spin–orbit coupling and no counterpoise correction. The second continuum is C-PCM, with 1.2 times the van der Waals radii (1.32 Å for H, and at least 2.4 Å for metals) and no surface tensions. The values in a vacuum are on the same structures. There most ions with two or more negative charges don't bind their last electrons, which only the basis holds in. CCSD(T) is a composite estimate of its basis limit in a vacuum, with ωB97M-V's solvation energy added: Hartree–Fock in quadruple zeta, MP2's correlation extrapolated from triple and quadruple zeta (both by PySCF), and Psi4's DLPNO-CCSD(T) less its local MP2 in triple zeta, with its normal cut-offs, but for a tight one on pairs and looser ones on triples. The bases are jun-cc-pV(n+d)Z for H, B to F and Al to Cl, cc-pwCVnZ for the d block, and aug-cc-pwCVnZ less its highest diffuse shell for the heavier p block, with core potentials from Cu on. The d block's outer cores and the heavier p block's d shells are correlated, and other cores are frozen. On 14 small reactions of ours, the local approximation was 0.014 eV (0.6% of their mean size) from canonical CCSD(T) on average, and at most 0.04 eV (3%), and bound every complex a little too weakly.", "charges_and_bond_orders": "Charges, Wiberg's bond orders (both in intrinsic atomic orbitals) and frontier levels are ωB97M-V's in SMD. Atoms are numbered by their lines in that point's own structure, and angles are in degrees.", "free_energies": "A free energy adds to each method's energy the zero-point and thermal terms of a rigid rotor and harmonic oscillator, with Grimme's free-rotor entropy for soft modes, at 1 mol/L. Each state is the lowest arrangement that was found for it, with no symmetry number or entropy of conformers, so values are for one bond. Changes of conformer and of hydrogen bonds, the moves of protons away from an intermediate's centre or within the reactants' and products' complexes, and a metal's uptake of water are all taken to be fast.", "barriers_and_rates": "The barrier is the largest rise in free energy along the path, from the separate reactants, their complex, or any intermediate that is reached before that rise's top. B3LYP-D4, with estimated thermal terms, judges which minima off the path are so reached. But where such a minimum seemed deep enough to raise the barrier, and its way in lay within about 30 kJ/mol of that top, ωB97M-V at 25 °C settles it for all methods. Every method's barrier is along the path that is lowest by ωB97M-V, which needn't be its own lowest. Rates are Eyring's, with no tunnelling or recrossing. The continuum is that of pure water at 25 °C at every temperature, which is a rough stand-in for a hot or concentrated bath, and its own entropy is counted in the energy. Bringing molecules together costs a gas's entropy here, so a barrier from the separate reactants probably grows too fast with temperature, by roughly 15 kJ/mol in 100 K, and these rates give no reliable activation energy."}, "known_errors": "These calculations missed their check against measurements, in every method. On 31 measured rates of molecules in water, ωB97M-V's barriers are 13 kJ/mol (17%) off on average, which is over a hundredfold in rate. It orders 49 of 53 clearly different pairs of molecules' rates rightly, but its differences are about as far off as the measured ones are large. Against 19 etch rates of Si, Ge and their compounds, each taken as one site's barrier, it's 27 kJ/mol (30%) off, and orders only 16 of 21 clear pairs rightly, so it doesn't predict selectivities. Its 22 activation energies are 30 kJ/mol (51%) too low on average. No molecule tested an oxidation, fluoride's attack on Si, or any bond of Si or Ge but Si–O, and nothing tested HfO₂, ZrO₂, a low-k film or any III–V compound but AlN. In our oxidations by peroxides, ωB97M-V is on average 14 kJ/mol (about 12% of the barrier) above CCSD(T) at 100 highest saddles whose O–O is over 1.7 Å, by up to 49, but on average level with it at 292 shorter ones. So a barrier with a long O–O is probably too high, and its choice between two mechanisms with unlike O–O lengths is unreliable. The products' complex is the lowest oxidised form that was found, which may lie further steps beyond the last saddle. In our own tests, three new searches in place of the one, with an earlier and less thorough way of following them up, moved 102 barriers by 4 kJ/mol (6%) on average, 13 of them by over 10, and by at most 26. Converging and vibrating the structures again in a triple-zeta basis on every atom moved 21 smaller cases' barriers by 1.2 kJ/mol (1.4%) on average, and by at most 4. The forces leave out the grid's response. Adding it, on a finer grid, moved 34 structures' free energies by 0.3 kJ/mol on average (0.4% of a typical barrier), and by at most 3.", "separate_reactants": {"about": "The zero of every level is the cluster alone at 1 mol/L, and the etchant together with its waters at 1 mol/L, each in the continuum.", "cluster": {"centre": "Si2", "centre's_charge": 1.52, "centre's_neighbours": [{"atoms": "Si2–Sn5", "group": "SnH₃, which leaves", "length_ang": 2.579, "bond_order": 0.88, "charge": 0.41}, {"atoms": "Si2–O1", "group": "OH", "length_ang": 1.648, "bond_order": 0.74, "charge": -0.92, "hydrogen_bonds_accepted": 0, "angle_from_the_leaving_atom": 112}, {"atoms": "Si2–O3", "group": "OH", "length_ang": 1.648, "bond_order": 0.74, "charge": -0.92, "hydrogen_bonds_accepted": 0, "angle_from_the_leaving_atom": 113}, {"atoms": "Si2–O4", "group": "OH", "length_ang": 1.647, "bond_order": 0.74, "charge": -0.92, "hydrogen_bonds_accepted": 0, "angle_from_the_leaving_atom": 112}], "highest_filled_eV": -9.431, "lowest_empty_eV": 0.665}, "etchant_with_its_waters": {"molecules": "C₂H₄O₃ + 3 H₂O", "highest_filled_eV": -11.032}}, "mechanism": "oxidation in several steps", "lowest_path_found": [{"point": "the reactants' complex", "molecules": "SiSnH₆O₃ + C₂H₄O₃ + 3 H₂O", "free_energy_at_25_C_kJ_per_mol": {"ωB97M-V": 12.8, "PBE0-D3(BJ)": 8.6, "r²SCAN-D4": 8.7, "LC-ωPBE-D3(BJ)": 12.2, "ωB97M-V in C-PCM": 22.8}, "energy_without_thermal_terms_by_ωB97M-V_kJ_per_mol": -51.9, "centre": "Si2", "centre's_charge": 1.52, "centre's_neighbours": [{"atoms": "Si2–Sn5", "group": "SnH₃, which leaves", "length_ang": 2.586, "bond_order": 0.87, "charge": 0.37}, {"atoms": "Si2–O1", "group": "OH", "length_ang": 1.65, "bond_order": 0.74, "charge": -0.91, "hydrogen_bonds_accepted": 0, "angle_from_the_leaving_atom": 111}, {"atoms": "Si2–O3", "group": "OH", "length_ang": 1.647, "bond_order": 0.73, "charge": -0.91, "hydrogen_bonds_accepted": 1, "angle_from_the_leaving_atom": 112}, {"atoms": "Si2–O4", "group": "OH", "length_ang": 1.638, "bond_order": 0.78, "charge": -0.94, "hydrogen_bonds_accepted": 0, "angle_from_the_leaving_atom": 111}]}, {"point": "saddle 1", "what": "Between the two ends of its descents, Si2–O12 forms.", "unstable_mode_per_cm": "127i", "that_mode_mostly_changes": ["Si2–O12"], "free_energy_at_25_C_kJ_per_mol": {"ωB97M-V": 62.8, "PBE0-D3(BJ)": 67.0, "r²SCAN-D4": 64.2, "LC-ωPBE-D3(BJ)": 66.9, "ωB97M-V in C-PCM": 73.0}, "energy_without_thermal_terms_by_ωB97M-V_kJ_per_mol": -5.1, "centre": "Si2", "centre's_charge": 1.52, "centre's_neighbours": [{"atoms": "Si2–Sn5", "group": "SnH₃, which leaves", "length_ang": 2.63, "bond_order": 0.83, "charge": 0.32}, {"atoms": "Si2–O1", "group": "OH", "length_ang": 1.661, "bond_order": 0.73, "charge": -0.9, "hydrogen_bonds_accepted": 0, "angle_from_the_leaving_atom": 103}, {"atoms": "Si2–O3", "group": "OH", "length_ang": 1.666, "bond_order": 0.71, "charge": -0.87, "hydrogen_bonds_accepted": 1, "angle_from_the_leaving_atom": 96}, {"atoms": "Si2–O4", "group": "OH", "length_ang": 1.662, "bond_order": 0.73, "charge": -0.9, "hydrogen_bonds_accepted": 0, "angle_from_the_leaving_atom": 101}, {"atoms": "Si2–O12", "group": "OH₂", "length_ang": 2.211, "bond_order": 0.22, "charge": -0.73, "hydrogen_bonds_accepted": 0, "angle_from_the_leaving_atom": 176}]}, {"point": "intermediate 1", "what": "an adduct", "molecules": "SiSnH₈O₄ + C₂H₄O₃ + 2 H₂O", "free_energy_at_25_C_kJ_per_mol": {"ωB97M-V": 53.4, "PBE0-D3(BJ)": 55.8, "r²SCAN-D4": 48.8, "LC-ωPBE-D3(BJ)": 60.1, "ωB97M-V in C-PCM": 58.7}, "energy_without_thermal_terms_by_ωB97M-V_kJ_per_mol": -9.6, "centre": "Si2", "centre's_charge": 1.6, "centre's_neighbours": [{"atoms": "Si2–Sn5", "group": "SnH₃, which leaves", "length_ang": 2.752, "bond_order": 0.7, "charge": 0.18}, {"atoms": "Si2–O1", "group": "OH", "length_ang": 1.668, "bond_order": 0.73, "charge": -0.9, "hydrogen_bonds_accepted": 0, "angle_from_the_leaving_atom": 95}, {"atoms": "Si2–O3", "group": "OH", "length_ang": 1.696, "bond_order": 0.66, "charge": -0.87, "hydrogen_bonds_accepted": 1, "angle_from_the_leaving_atom": 93}, {"atoms": "Si2–O4", "group": "OH", "length_ang": 1.669, "bond_order": 0.72, "charge": -0.9, "hydrogen_bonds_accepted": 0, "angle_from_the_leaving_atom": 93}, {"atoms": "Si2–O12", "group": "OH₂", "length_ang": 1.852, "bond_order": 0.41, "charge": -0.71, "hydrogen_bonds_accepted": 0, "angle_from_the_leaving_atom": 178}], "imaginary_modes_counted_as_real_per_cm": ["96i"]}, {"point": "saddle 2", "what": "Between the two ends of its descents, Si2–Sn5 breaks and H26 moves from O12 to O11.", "unstable_mode_per_cm": "105i", "that_mode_mostly_changes": ["Si2–Sn5"], "free_energy_at_25_C_kJ_per_mol": {"ωB97M-V": 55.3, "PBE0-D3(BJ)": 55.3, "r²SCAN-D4": 46.7, "LC-ωPBE-D3(BJ)": 69.3, "ωB97M-V in C-PCM": 58.8}, "energy_without_thermal_terms_by_ωB97M-V_kJ_per_mol": 1.4, "centre": "Si2", "centre's_charge": 1.79, "centre's_neighbours": [{"atoms": "Si2–Sn5", "group": "SnH₃, which leaves", "length_ang": 3.159, "bond_order": 0.37, "charge": -0.08}, {"atoms": "Si2–O1", "group": "OH", "length_ang": 1.64, "bond_order": 0.77, "charge": -0.89, "hydrogen_bonds_accepted": 0, "angle_from_the_leaving_atom": 87}, {"atoms": "Si2–O3", "group": "OH", "length_ang": 1.663, "bond_order": 0.7, "charge": -0.86, "hydrogen_bonds_accepted": 1, "angle_from_the_leaving_atom": 86}, {"atoms": "Si2–O4", "group": "OH", "length_ang": 1.641, "bond_order": 0.76, "charge": -0.89, "hydrogen_bonds_accepted": 0, "angle_from_the_leaving_atom": 86}, {"atoms": "Si2–O12", "group": "OH₂", "length_ang": 1.748, "bond_order": 0.51, "charge": -0.73, "hydrogen_bonds_accepted": 0, "angle_from_the_leaving_atom": 178}], "other_changing_bonds": [{"atoms": "O11–H26", "length_ang": 1.478, "bond_order": 0.21}, {"atoms": "O12–H26", "length_ang": 1.043, "bond_order": 0.61}], "other_imaginary_modes_counted_as_real_per_cm": ["4i"]}, {"point": "intermediate 2", "what": "an intermediate with the bond broken and a new group on the centre", "molecules": "SiH₄O₄ + C₂H₄O₃ + SnH₃⁻ + H₃O⁺ + H₂O", "free_energy_at_25_C_kJ_per_mol": {"ωB97M-V": 34.0, "PBE0-D3(BJ)": 24.1, "r²SCAN-D4": 9.3, "LC-ωPBE-D3(BJ)": 56.9, "ωB97M-V in C-PCM": 42.3}, "energy_without_thermal_terms_by_ωB97M-V_kJ_per_mol": -30.1, "centre": "Si2", "centre's_charge": 1.96, "centre's_neighbours": [{"atoms": "Si2–Sn5", "group": "SnH₃, which leaves", "length_ang": 4.945, "bond_order": 0, "charge": 0.01}, {"atoms": "Si2–O1", "group": "OH", "length_ang": 1.629, "bond_order": 0.76, "charge": -0.91, "hydrogen_bonds_accepted": 0, "angle_from_the_leaving_atom": 160}, {"atoms": "Si2–O3", "group": "OH", "length_ang": 1.627, "bond_order": 0.78, "charge": -0.92, "hydrogen_bonds_accepted": 0, "angle_from_the_leaving_atom": 93}, {"atoms": "Si2–O4", "group": "OH", "length_ang": 1.641, "bond_order": 0.73, "charge": -0.9, "hydrogen_bonds_accepted": 1, "angle_from_the_leaving_atom": 56}, {"atoms": "Si2–O12", "group": "OH", "length_ang": 1.65, "bond_order": 0.7, "charge": -0.88, "hydrogen_bonds_accepted": 1, "angle_from_the_leaving_atom": 67}]}, {"point": "saddle 3", "what": "Between the two ends of its descents, Sn5–O6 forms and O6–O7 breaks.", "unstable_mode_per_cm": "376i", "that_mode_mostly_changes": ["O6–O7", "Sn5–O6"], "free_energy_at_25_C_kJ_per_mol": {"ωB97M-V": 54.1, "PBE0-D3(BJ)": 42.4, "r²SCAN-D4": 13.5, "LC-ωPBE-D3(BJ)": 84.6, "ωB97M-V in C-PCM": 62.7}, "energy_without_thermal_terms_by_ωB97M-V_kJ_per_mol": -6.2, "centre": "Si2", "centre's_charge": 1.95, "centre's_neighbours": [{"atoms": "Si2–Sn5", "group": "SnH₃, which leaves", "length_ang": 4.211, "bond_order": 0, "charge": -0.07}, {"atoms": "Si2–O1", "group": "OH", "length_ang": 1.629, "bond_order": 0.77, "charge": -0.91, "hydrogen_bonds_accepted": 0, "angle_from_the_leaving_atom": 170}, {"atoms": "Si2–O3", "group": "OH", "length_ang": 1.629, "bond_order": 0.77, "charge": -0.92, "hydrogen_bonds_accepted": 0, "angle_from_the_leaving_atom": 72}, {"atoms": "Si2–O4", "group": "OH", "length_ang": 1.638, "bond_order": 0.74, "charge": -0.89, "hydrogen_bonds_accepted": 1, "angle_from_the_leaving_atom": 67}, {"atoms": "Si2–O12", "group": "OH", "length_ang": 1.651, "bond_order": 0.7, "charge": -0.88, "hydrogen_bonds_accepted": 1, "angle_from_the_leaving_atom": 74}], "other_changing_bonds": [{"atoms": "Sn5–O6", "length_ang": 3.003, "bond_order": 0.1}, {"atoms": "O6–O7", "length_ang": 1.548, "bond_order": 0.87}]}, {"point": "the products' complex", "molecules": "SiSnH₆O₄ + C₂H₄O₂ + 3 H₂O", "free_energy_at_25_C_kJ_per_mol": {"ωB97M-V": -461.7, "PBE0-D3(BJ)": -444.9, "r²SCAN-D4": -454.7, "LC-ωPBE-D3(BJ)": -457.9, "ωB97M-V in C-PCM": -447.3}, "energy_without_thermal_terms_by_ωB97M-V_kJ_per_mol": -535.1, "centre": "Si2", "centre's_charge": 1.91, "centre's_neighbours": [{"atoms": "Si2–Sn5", "group": "SnH₃(O), which leaves", "length_ang": 3.394, "bond_order": 0, "charge": 1.06}, {"atoms": "Si2–O1", "group": "OH", "length_ang": 1.643, "bond_order": 0.73, "charge": -0.92, "hydrogen_bonds_accepted": 1}, {"atoms": "Si2–O3", "group": "OH", "length_ang": 1.635, "bond_order": 0.76, "charge": -0.94, "hydrogen_bonds_accepted": 0}, {"atoms": "Si2–O4", "group": "OH", "length_ang": 1.645, "bond_order": 0.73, "charge": -0.92, "hydrogen_bonds_accepted": 0}, {"atoms": "Si2–O6", "group": "O(Sn)", "length_ang": 1.621, "bond_order": 0.79, "charge": -1.03, "hydrogen_bonds_accepted": 1}], "imaginary_modes_counted_as_real_per_cm": ["8i"]}], "barrier": {"at_25_C_kJ_per_mol": {"ωB97M-V": 62.8, "PBE0-D3(BJ)": 67.0, "r²SCAN-D4": 64.2, "LC-ωPBE-D3(BJ)": 84.6, "ωB97M-V in C-PCM": 73.0}, "range_over_the_methods_kJ_per_mol": 21.8, "that_range_as_percent_of_ωB97M-V's_barrier": 35, "by_ωB97M-V_it_runs": "from the separate reactants to saddle 1", "its_parts_by_ωB97M-V_kJ_per_mol": {"energy_in_a_vacuum": -8.9, "the_continuum": 3.8, "zero_point_energy": 10.9, "thermal_enthalpy": -1.7, "minus_T_times_entropy": 58.7}, "the_same_rise_by_the_structures'_B3LYP-D4_kJ_per_mol": 76.3}, "rates": [{"celsius": 25, "barrier_by_ωB97M-V_kJ_per_mol": 62.8, "log10_of_the_rate_per_second_with_1_mol_per_L_of_etchant": {"ωB97M-V": 1.8, "PBE0-D3(BJ)": 1.1, "r²SCAN-D4": 1.6, "LC-ωPBE-D3(BJ)": -2.0, "ωB97M-V in C-PCM": 0.0}, "log10_of_the_dilute_rate_constant_from_the_separate_reactants_by_ωB97M-V_L_per_mol_s": 1.8}, {"celsius": 80, "barrier_by_ωB97M-V_kJ_per_mol": 73.8, "log10_of_the_rate_per_second_with_1_mol_per_L_of_etchant": {"ωB97M-V": 1.9, "PBE0-D3(BJ)": 1.3, "r²SCAN-D4": 1.7, "LC-ωPBE-D3(BJ)": -1.4, "ωB97M-V in C-PCM": 0.4}}], "another_path": {"mechanism": "oxidation in one step", "points": ["the reactants' complex", {"point": "saddle 4", "what": "Between the two ends of its descents, Si2–O6 forms, Sn5–O6 forms, Si2–Sn5 breaks, O6–O7 breaks and H29 moves from O6 to O13.", "unstable_mode_per_cm": "124i", "that_mode_mostly_changes": ["Si2–O6", "O6–H29"], "free_energy_at_25_C_kJ_per_mol": {"ωB97M-V": 73.9, "PBE0-D3(BJ)": 73.5, "r²SCAN-D4": 60.8, "LC-ωPBE-D3(BJ)": 80.3, "ωB97M-V in C-PCM": 91.0}, "energy_without_thermal_terms_by_ωB97M-V_kJ_per_mol": 10.7, "centre": "Si2", "centre's_charge": 1.5, "centre's_neighbours": [{"atoms": "Si2–Sn5", "group": "SnH₃, which leaves", "length_ang": 2.599, "bond_order": 0.82, "charge": 0.36}, {"atoms": "Si2–O1", "group": "OH", "length_ang": 1.662, "bond_order": 0.73, "charge": -0.93, "hydrogen_bonds_accepted": 0, "angle_from_the_leaving_atom": 116}, {"atoms": "Si2–O3", "group": "OH", "length_ang": 1.702, "bond_order": 0.63, "charge": -0.94, "hydrogen_bonds_accepted": 0, "angle_from_the_leaving_atom": 97}, {"atoms": "Si2–O4", "group": "OH", "length_ang": 1.656, "bond_order": 0.74, "charge": -0.91, "hydrogen_bonds_accepted": 0, "angle_from_the_leaving_atom": 122}, {"atoms": "Si2–O6", "group": "O(O)", "length_ang": 2.175, "bond_order": 0.28, "charge": -0.5, "hydrogen_bonds_accepted": 1, "angle_from_the_leaving_atom": 78}], "other_changing_bonds": [{"atoms": "Sn5–O6", "length_ang": 3.034, "bond_order": 0.04}, {"atoms": "O6–O7", "length_ang": 1.462, "bond_order": 0.93}, {"atoms": "O6–H29", "length_ang": 1.424, "bond_order": 0.25}, {"atoms": "O13–H29", "length_ang": 1.071, "bond_order": 0.58}]}, "the products' complex"], "barrier_at_25_C_kJ_per_mol": {"ωB97M-V": 73.9, "PBE0-D3(BJ)": 73.5, "r²SCAN-D4": 60.8, "LC-ωPBE-D3(BJ)": 80.3, "ωB97M-V in C-PCM": 91.0}}, "a_third_path": {"mechanism": "oxidation in several steps", "points": ["the reactants' complex", {"point": "saddle 5", "what": "Between the two ends of its descents, Si2–O6 forms and H29 moves from O6 to O13.", "unstable_mode_per_cm": "510i", "that_mode_mostly_changes": ["O6–H29", "O13–H29"], "free_energy_at_25_C_kJ_per_mol": {"ωB97M-V": 67.9, "PBE0-D3(BJ)": 68.1, "r²SCAN-D4": 59.3, "LC-ωPBE-D3(BJ)": 69.8, "ωB97M-V in C-PCM": 72.0}, "energy_without_thermal_terms_by_ωB97M-V_kJ_per_mol": 10.0, "note": "By ωB97M-V, with the thermal terms, it lies under a neighbouring minimum, and so is no barrier from that side.", "centre": "Si2", "centre's_charge": 1.47, "centre's_neighbours": [{"atoms": "Si2–Sn5", "group": "SnH₃, which leaves", "length_ang": 2.582, "bond_order": 0.87, "charge": 0.4}, {"atoms": "Si2–O1", "group": "OH", "length_ang": 1.676, "bond_order": 0.69, "charge": -0.87, "hydrogen_bonds_accepted": 1, "angle_from_the_leaving_atom": 119}, {"atoms": "Si2–O3", "group": "OH", "length_ang": 1.708, "bond_order": 0.65, "charge": -0.94, "hydrogen_bonds_accepted": 0, "angle_from_the_leaving_atom": 99}, {"atoms": "Si2–O4", "group": "OH", "length_ang": 1.68, "bond_order": 0.69, "charge": -0.88, "hydrogen_bonds_accepted": 1, "angle_from_the_leaving_atom": 120}, {"atoms": "Si2–O6", "group": "O(O)", "length_ang": 2.16, "bond_order": 0.26, "charge": -0.42, "hydrogen_bonds_accepted": 1, "angle_from_the_leaving_atom": 85}], "other_changing_bonds": [{"atoms": "O6–H29", "length_ang": 1.212, "bond_order": 0.42}, {"atoms": "O13–H29", "length_ang": 1.208, "bond_order": 0.42}]}, {"point": "intermediate 3", "what": "an adduct", "molecules": "SiSnC₂H₉O₆⁻ + H₃O⁺ + 2 H₂O", "free_energy_at_25_C_kJ_per_mol": {"ωB97M-V": 74.7, "PBE0-D3(BJ)": 74.0, "r²SCAN-D4": 64.6, "LC-ωPBE-D3(BJ)": 77.1, "ωB97M-V in C-PCM": 82.7}, "energy_without_thermal_terms_by_ωB97M-V_kJ_per_mol": 4.2, "centre": "Si2", "centre's_charge": 1.49, "centre's_neighbours": [{"atoms": "Si2–Sn5", "group": "SnH₃, which leaves", "length_ang": 2.605, "bond_order": 0.84, "charge": 0.35}, {"atoms": "Si2–O1", "group": "OH", "length_ang": 1.69, "bond_order": 0.67, "charge": -0.88, "hydrogen_bonds_accepted": 1, "angle_from_the_leaving_atom": 124}, {"atoms": "Si2–O3", "group": "OH", "length_ang": 1.694, "bond_order": 0.67, "charge": -0.87, "hydrogen_bonds_accepted": 1, "angle_from_the_leaving_atom": 118}, {"atoms": "Si2–O4", "group": "OH", "length_ang": 1.737, "bond_order": 0.61, "charge": -0.95, "hydrogen_bonds_accepted": 0, "angle_from_the_leaving_atom": 95}, {"atoms": "Si2–O6", "group": "O(O)", "length_ang": 1.927, "bond_order": 0.4, "charge": -0.48, "hydrogen_bonds_accepted": 1, "angle_from_the_leaving_atom": 88}]}, {"point": "saddle 6", "what": "Between the two ends of its descents, H28 moves from O13 to O1.", "unstable_mode_per_cm": "626i", "that_mode_mostly_changes": ["O1–H28", "O13–H28"], "free_energy_at_25_C_kJ_per_mol": {"ωB97M-V": 66.3, "PBE0-D3(BJ)": 62.4, "r²SCAN-D4": 47.9, "LC-ωPBE-D3(BJ)": 69.7, "ωB97M-V in C-PCM": 73.6}, "energy_without_thermal_terms_by_ωB97M-V_kJ_per_mol": 12.3, "note": "By ωB97M-V, with the thermal terms, it lies under a neighbouring minimum, and so is no barrier from that side.", "centre": "Si2", "centre's_charge": 1.5, "centre's_neighbours": [{"atoms": "Si2–Sn5", "group": "SnH₃, which leaves", "length_ang": 2.62, "bond_order": 0.8, "charge": 0.38}, {"atoms": "Si2–O1", "group": "OH", "length_ang": 1.862, "bond_order": 0.44, "charge": -0.79, "hydrogen_bonds_accepted": 1, "angle_from_the_leaving_atom": 92}, {"atoms": "Si2–O3", "group": "OH", "length_ang": 1.667, "bond_order": 0.73, "charge": -0.91, "hydrogen_bonds_accepted": 0, "angle_from_the_leaving_atom": 123}, {"atoms": "Si2–O4", "group": "OH", "length_ang": 1.682, "bond_order": 0.68, "charge": -0.89, "hydrogen_bonds_accepted": 1, "angle_from_the_leaving_atom": 120}, {"atoms": "Si2–O6", "group": "O(O)", "length_ang": 1.77, "bond_order": 0.55, "charge": -0.54, "hydrogen_bonds_accepted": 0, "angle_from_the_leaving_atom": 79}], "other_changing_bonds": [{"atoms": "O1–H28", "length_ang": 1.22, "bond_order": 0.41}, {"atoms": "O13–H28", "length_ang": 1.2, "bond_order": 0.43}], "other_imaginary_modes_counted_as_real_per_cm": ["16i"]}, {"point": "intermediate 4", "what": "an adduct", "molecules": "SiSnC₂H₁₀O₆ + 3 H₂O", "free_energy_at_25_C_kJ_per_mol": {"ωB97M-V": 45.1, "PBE0-D3(BJ)": 44.1, "r²SCAN-D4": 33.2, "LC-ωPBE-D3(BJ)": 51.5, "ωB97M-V in C-PCM": 53.4}, "energy_without_thermal_terms_by_ωB97M-V_kJ_per_mol": -20.5, "centre": "Si2", "centre's_charge": 1.48, "centre's_neighbours": [{"atoms": "Si2–Sn5", "group": "SnH₃, which leaves", "length_ang": 2.607, "bond_order": 0.82, "charge": 0.4}, {"atoms": "Si2–O1", "group": "OH", "length_ang": 1.677, "bond_order": 0.69, "charge": -0.88, "hydrogen_bonds_accepted": 1, "angle_from_the_leaving_atom": 122}, {"atoms": "Si2–O3", "group": "OH", "length_ang": 1.662, "bond_order": 0.73, "charge": -0.92, "hydrogen_bonds_accepted": 0, "angle_from_the_leaving_atom": 121}, {"atoms": "Si2–O4", "group": "OH₂", "length_ang": 1.882, "bond_order": 0.4, "charge": -0.72, "hydrogen_bonds_accepted": 0, "angle_from_the_leaving_atom": 91}, {"atoms": "Si2–O6", "group": "O(O)", "length_ang": 1.8, "bond_order": 0.55, "charge": -0.54, "hydrogen_bonds_accepted": 0, "angle_from_the_leaving_atom": 83}]}, {"point": "saddle 7", "what": "Between the two ends of its descents, Sn5–O6 forms, Si2–Sn5 breaks, O6–O7 breaks and H16 moves from O4 to O13.", "unstable_mode_per_cm": "350i", "that_mode_mostly_changes": ["O6–O7", "Sn5–O6"], "free_energy_at_25_C_kJ_per_mol": {"ωB97M-V": 58.0, "PBE0-D3(BJ)": 48.6, "r²SCAN-D4": 23.5, "LC-ωPBE-D3(BJ)": 72.0, "ωB97M-V in C-PCM": 63.7}, "energy_without_thermal_terms_by_ωB97M-V_kJ_per_mol": -2.8, "centre": "Si2", "centre's_charge": 1.54, "centre's_neighbours": [{"atoms": "Si2–Sn5", "group": "SnH₃, which leaves", "length_ang": 2.653, "bond_order": 0.71, "charge": 0.4}, {"atoms": "Si2–O1", "group": "OH", "length_ang": 1.675, "bond_order": 0.69, "charge": -0.88, "hydrogen_bonds_accepted": 1, "angle_from_the_leaving_atom": 123}, {"atoms": "Si2–O3", "group": "OH", "length_ang": 1.656, "bond_order": 0.74, "charge": -0.93, "hydrogen_bonds_accepted": 0, "angle_from_the_leaving_atom": 121}, {"atoms": "Si2–O4", "group": "OH₂", "length_ang": 1.843, "bond_order": 0.43, "charge": -0.72, "hydrogen_bonds_accepted": 0, "angle_from_the_leaving_atom": 91}, {"atoms": "Si2–O6", "group": "O(O)", "length_ang": 1.755, "bond_order": 0.6, "charge": -0.55, "hydrogen_bonds_accepted": 0, "angle_from_the_leaving_atom": 74}], "other_changing_bonds": [{"atoms": "O4–H16", "length_ang": 1.025, "bond_order": 0.65}, {"atoms": "Sn5–O6", "length_ang": 2.753, "bond_order": 0.13}, {"atoms": "O6–O7", "length_ang": 1.592, "bond_order": 0.78}, {"atoms": "O13–H16", "length_ang": 1.551, "bond_order": 0.18}]}, "the products' complex"], "barrier_at_25_C_kJ_per_mol": {"ωB97M-V": 74.7, "PBE0-D3(BJ)": 74.0, "r²SCAN-D4": 64.6, "LC-ωPBE-D3(BJ)": 77.1, "ωB97M-V in C-PCM": 82.7}}, "rival_saddles": [{"between_the_same_states_as": "saddle 4", "point": "saddle 8", "what": "Between the two ends of its descents, Si2–O6 forms, Sn5–O6 forms, Si2–Sn5 breaks and O6–O7 breaks.", "unstable_mode_per_cm": "103i", "that_mode_mostly_changes": ["Si2–O6"], "free_energy_at_25_C_kJ_per_mol": {"ωB97M-V": 95.7, "PBE0-D3(BJ)": 94.8, "r²SCAN-D4": 83.7, "LC-ωPBE-D3(BJ)": 100.0, "ωB97M-V in C-PCM": 105.5}, "energy_without_thermal_terms_by_ωB97M-V_kJ_per_mol": 26.0, "centre": "Si2", "centre's_charge": 1.49, "centre's_neighbours": [{"atoms": "Si2–Sn5", "group": "SnH₃, which leaves", "length_ang": 2.573, "bond_order": 0.88, "charge": 0.41}, {"atoms": "Si2–O1", "group": "OH", "length_ang": 1.678, "bond_order": 0.68, "charge": -0.86, "hydrogen_bonds_accepted": 1, "angle_from_the_leaving_atom": 116}, {"atoms": "Si2–O3", "group": "OH", "length_ang": 1.677, "bond_order": 0.69, "charge": -0.93, "hydrogen_bonds_accepted": 0, "angle_from_the_leaving_atom": 106}, {"atoms": "Si2–O4", "group": "OH", "length_ang": 1.657, "bond_order": 0.74, "charge": -0.91, "hydrogen_bonds_accepted": 0, "angle_from_the_leaving_atom": 117}, {"atoms": "Si2–O6", "group": "O(O)", "length_ang": 2.486, "bond_order": 0.16, "charge": -0.56, "hydrogen_bonds_accepted": 1, "angle_from_the_leaving_atom": 76}], "other_changing_bonds": [{"atoms": "Sn5–O6", "length_ang": 3.124, "bond_order": 0}, {"atoms": "O6–O7", "length_ang": 1.446, "bond_order": 0.95}]}], "net_reaction": {"about": "That bond's reaction with the neutral reagent, between separate molecules in the continuum with no explicit water, each at 1 mol/L but for water, which is pure. The path's own products may differ from these, as by taking up water. Against eight measured equilibria, ωB97M-V's net reactions are 28 kJ/mol (109%) too favourable for the four in which HF replaces a borate's OH, and 6 (47%) off on average for the rest.", "smiles": "CC(=O)OO + O[Si](O)(O)[SnH3] >> CC(=O)O + O[Si](O)(O)[O][SnH3]", "free_energy_at_25_C_kJ_per_mol": {"ωB97M-V": -472.6, "PBE0-D3(BJ)": -448.5, "r²SCAN-D4": -456.1, "LC-ωPBE-D3(BJ)": -469.2, "CCSD(T)": -483.3, "ωB97M-V in C-PCM": -463.7}, "energy_without_thermal_terms_by_ωB97M-V_kJ_per_mol": -480.1}, "other_saddles_or_held_points": {"about": "These are the structures' own B3LYP-D4 energies, with no thermal terms, above the reactants' complex. None is on the paths above.", "list": [{"between": ["the products' complex", "an intermediate with the bond broken and a new group on the centre"], "is_a_saddle": true, "energy_kJ_per_mol": 59.9, "changing_bonds_ang": ["Sn–O 2.92", "O–O 1.60", "O–H 1.07", "O–H 1.41"]}, {"between": ["intermediate 3", "an intermediate with the bond broken and a new group on the centre"], "is_a_saddle": true, "energy_kJ_per_mol": 77.9, "changing_bonds_ang": ["Si–Sn 3.09"]}]}, "starts_in_the_search": 12192, "series": ["M(OH)₃–M′H₃, in which what changes is the elements M and M′", "Si(OH)₃–SnH₃ with each etchant"], "structures_ang": {"the separate cluster": ["O 0.741 -1.498 -1.306", "Si 0.299 0.005 -0.796", "O -0.812 0.553 -1.881", "O 1.630 0.961 -0.966", "Sn -0.602 -0.007 1.621", "H 0.103 -2.224 -1.229", "H -1.271 1.389 -1.703", "H 2.364 0.856 -0.341", "H -1.789 -1.231 1.830", "H 0.660 -0.303 2.747", "H -1.324 1.498 2.024"], "the reactants' complex": ["O 0.164 -2.678 2.998", "Si 0.115 -1.857 1.567", "O -1.391 -1.192 1.579", "O 0.287 -2.928 0.340", "Sn 1.953 -0.041 1.463", "O -2.073 2.173 -0.598", "O -0.749 2.542 -0.991", "C -0.065 1.542 -1.574", "C 1.280 2.002 -2.038", "O -0.513 0.417 -1.710", "O -1.679 1.534 1.906", "O 0.986 -1.895 -2.036", "O -2.667 -1.026 -0.742", "H 1.012 -3.055 3.281", "H -1.910 -1.186 0.721", "H 0.567 -2.578 -0.552", "H 3.032 -0.301 0.150", "H 1.322 1.546 1.287", "H 2.911 -0.036 2.893", "H -1.938 1.937 0.384", "H 1.271 2.010 -3.139", "H 1.523 3.003 -1.663", "H 2.031 1.273 -1.704", "H -0.799 1.874 2.137", "H -1.565 0.554 1.885", "H 1.932 -1.681 -2.043", "H 0.529 -1.025 -2.021", "H -3.512 -0.561 -0.641", "H -2.055 -0.368 -1.139"], "saddle 1": ["O 1.749 2.657 -1.364", "Si 0.905 1.428 -0.632", "O -0.333 0.732 -1.503", "O 1.775 0.478 0.419", "Sn -0.654 2.711 1.052", "O -3.032 -1.805 0.323", "O -2.012 -1.639 1.311", "C -0.785 -2.030 0.895", "C 0.188 -1.965 2.031", "O -0.555 -2.391 -0.242", "O 1.967 -2.329 -1.442", "O 2.105 0.277 -2.090", "O -2.981 0.472 -0.927", "H 1.571 3.542 -1.011", "H -0.095 0.208 -2.285", "H 1.514 0.554 1.349", "H -2.194 3.178 0.417", "H 0.010 4.183 1.677", "H -1.040 1.790 2.466", "H -3.036 -0.899 -0.141", "H 1.207 -2.081 1.645", "H -0.039 -2.784 2.732", "H 0.087 -1.015 2.573", "H 1.116 -2.411 -0.956", "H 2.646 -2.589 -0.801", "H 2.134 -0.693 -1.853", "H 3.028 0.575 -2.121", "H -3.221 1.233 -0.374", "H -2.027 0.613 -1.147"], "intermediate 1": ["O 1.546 2.450 0.850", "Si 0.598 1.134 0.464", "O 0.047 0.996 -1.134", "O 0.427 -0.181 1.477", "Sn -1.753 2.274 1.330", "O -0.804 -1.399 -1.937", "O -1.826 -1.464 -0.938", "C -1.544 -2.336 0.057", "C -2.630 -2.313 1.087", "O -0.535 -3.009 0.095", "O 2.035 -2.219 -0.680", "O 2.166 0.317 -0.086", "O 3.508 1.508 -2.010", "H 1.068 3.221 1.188", "H -0.761 1.495 -1.328", "H -0.398 -0.220 1.980", "H -2.976 2.586 0.125", "H -1.673 3.815 2.145", "H -2.647 1.318 2.485", "H -0.390 -0.513 -1.713", "H -3.568 -1.912 0.685", "H -2.288 -1.663 1.909", "H -2.774 -3.328 1.481", "H 2.193 -2.351 -1.628", "H 1.106 -2.505 -0.534", "H 2.111 -0.666 -0.328", "H 2.677 0.785 -0.814", "H 4.165 2.134 -1.665", "H 2.921 2.048 -2.564"], "saddle 2": ["O 1.602 2.417 0.763", "Si 0.762 1.070 0.353", "O -0.040 1.059 -1.104", "O 0.423 -0.119 1.433", "Sn -1.811 2.506 1.492", "O -0.825 -1.337 -2.048", "O -1.874 -1.475 -1.085", "C -1.578 -2.350 -0.097", "C -2.696 -2.406 0.897", "O -0.536 -2.970 -0.038", "O 1.991 -2.203 -0.856", "O 2.176 0.236 -0.246", "O 3.713 1.385 -1.944", "H 1.081 3.161 1.101", "H -0.865 1.571 -1.131", "H -0.418 -0.054 1.908", "H -3.178 2.948 0.454", "H -1.739 4.037 2.381", "H -2.765 1.623 2.698", "H -0.464 -0.441 -1.793", "H -2.789 -3.432 1.275", "H -3.643 -2.058 0.468", "H -2.421 -1.745 1.736", "H 1.069 -2.493 -0.657", "H 2.561 -2.753 -0.295", "H 2.112 -0.778 -0.483", "H 2.781 0.709 -0.923", "H 4.152 2.160 -1.556", "H 3.216 1.733 -2.702"], "intermediate 2": ["O -2.479 -0.936 -2.452", "Si -1.620 -0.838 -1.071", "O -2.645 -0.198 0.019", "O -1.080 -2.349 -0.729", "Sn 1.807 -1.871 2.340", "O -0.953 0.885 1.934", "O -0.670 2.254 2.209", "C -0.370 2.986 1.110", "C -0.195 4.426 1.475", "O -0.274 2.523 -0.008", "O 2.027 -1.020 -1.423", "O -0.284 0.121 -1.197", "O 1.058 -3.158 -2.410", "H -2.148 -1.478 -3.184", "H -2.226 0.283 0.763", "H -0.500 -2.425 0.073", "H 0.395 -2.439 1.352", "H 1.237 -0.145 2.161", "H 2.796 -1.647 0.820", "H -0.049 0.430 2.015", "H 0.709 4.807 0.980", "H -0.133 4.572 2.560", "H -1.063 4.979 1.081", "H 2.332 -1.246 -0.482", "H 1.742 -1.920 -1.853", "H 1.158 -0.495 -1.319", "H -0.285 0.998 -0.733", "H 1.493 -3.980 -2.129", "H 0.219 -3.117 -1.901"], "saddle 3": ["O -1.737 0.138 -2.853", "Si -1.165 -0.287 -1.389", "O -2.114 0.313 -0.208", "O -1.148 -1.923 -1.468", "Sn 0.033 -2.066 2.235", "O -0.383 0.890 1.918", "O -0.605 2.417 2.040", "C 0.012 3.072 1.064", "C -0.184 4.556 1.192", "O 0.653 2.538 0.170", "O 2.236 -1.553 -0.784", "O 0.386 0.216 -1.129", "O 1.198 -3.128 -2.471", "H -1.788 1.076 -3.090", "H -1.672 0.463 0.657", "H -1.047 -2.391 -0.605", "H -0.766 -2.968 0.888", "H 1.678 -2.359 1.523", "H 0.145 -3.534 3.253", "H -0.635 0.623 2.827", "H 0.807 5.034 1.182", "H -0.727 4.828 2.105", "H -0.742 4.900 0.307", "H 2.067 -1.917 0.136", "H 1.909 -2.278 -1.460", "H 1.565 -0.790 -0.898", "H 0.522 1.048 -0.602", "H 1.228 -4.073 -2.249", "H 0.273 -2.844 -2.291"], "the products' complex": ["O 1.941 -1.100 0.275", "Si 1.207 -0.665 1.680", "O 1.896 0.700 2.256", "O 1.548 -1.868 2.750", "Sn -2.020 -1.705 1.503", "O -0.385 -0.463 1.453", "O 0.238 -1.591 -1.769", "C -0.522 -0.709 -2.171", "C -1.930 -0.975 -2.608", "O -0.174 0.563 -2.226", "O 1.388 2.852 0.643", "O -1.122 1.914 0.270", "O 2.218 1.176 -1.397", "H 1.351 -1.350 -0.480", "H 1.765 1.537 1.745", "H 1.275 -1.748 3.672", "H -3.221 -0.684 0.868", "H -2.180 -2.070 3.158", "H -1.579 -3.021 0.519", "H -1.080 1.681 -0.673", "H -2.606 -0.616 -1.814", "H -2.164 -0.413 -3.523", "H -2.090 -2.049 -2.758", "H 0.416 2.694 0.517", "H 2.037 1.906 -0.761", "H 1.495 3.787 0.875", "H -0.906 1.064 0.724", "H 0.782 0.741 -1.909", "H 2.422 0.412 -0.819"], "saddle 4": ["O 0.662 1.647 2.266", "Si -0.662 0.857 1.647", "O -1.827 1.473 2.725", "O -1.418 1.482 0.313", "Sn -0.921 -1.639 2.324", "O 0.729 -0.113 0.286", "O 1.437 0.704 -0.698", "C 2.616 1.165 -0.273", "C 3.357 1.868 -1.372", "O 3.023 1.027 0.870", "O -1.237 0.835 -2.507", "O -2.380 -2.937 -0.901", "O -0.363 -1.423 -1.519", "H 1.528 1.354 1.921", "H -1.599 1.387 3.661", "H -1.143 1.218 -0.583", "H -2.485 -2.247 1.889", "H -0.872 -1.776 4.046", "H 0.188 -2.818 1.733", "H -0.753 -0.644 -2.025", "H 4.248 1.267 -1.617", "H 3.696 2.845 -1.001", "H 2.741 1.991 -2.271", "H -2.117 0.892 -2.914", "H -0.635 1.276 -3.127", "H -2.593 -2.840 0.045", "H -2.178 -3.880 -1.015", "H -1.134 -2.021 -1.233", "H 0.091 -0.952 -0.670"], "saddle 5": ["O 0.854 -1.011 1.389", "Si 1.592 -0.586 -0.055", "O 3.080 -1.342 0.305", "O 1.129 -1.491 -1.393", "Sn 2.443 1.830 -0.384", "O -0.348 0.251 -0.507", "O -0.633 1.291 0.430", "C -1.327 2.323 -0.116", "C -1.479 3.424 0.889", "O -1.728 2.327 -1.258", "O -1.629 -2.001 2.017", "O -1.174 -2.835 -2.163", "O -2.285 -1.197 -0.410", "H 1.478 -1.406 2.018", "H 3.839 -1.095 -0.243", "H 1.818 -2.117 -1.667", "H 4.037 1.813 -1.047", "H 2.565 2.676 1.111", "H 1.489 2.809 -1.426", "H -2.034 -1.915 -1.061", "H -2.461 3.898 0.759", "H -0.698 4.174 0.681", "H -1.355 3.061 1.917", "H -0.710 -1.684 1.843", "H -1.548 -2.957 2.156", "H -1.080 -3.763 -1.899", "H -0.317 -2.410 -1.925", "H -2.191 -1.605 0.501", "H -1.327 -0.463 -0.462"], "intermediate 3": ["O 1.352 -1.629 -1.169", "Si 1.568 -0.393 -0.037", "O 0.956 -0.661 1.520", "O 3.189 -0.916 0.301", "Sn 2.240 2.043 -0.671", "O -0.233 0.022 -0.581", "O -0.690 1.173 0.135", "C -1.539 1.939 -0.589", "C -1.909 3.170 0.183", "O -1.912 1.652 -1.706", "O -1.396 -1.751 2.309", "O -0.579 -3.569 -1.186", "O -2.035 -1.737 -0.161", "H 2.179 -2.106 -1.340", "H 1.646 -0.945 2.139", "H 3.742 -0.294 0.796", "H 2.271 3.125 0.677", "H 1.222 2.812 -1.834", "H 3.836 2.137 -1.333", "H -1.591 -2.566 -0.572", "H -2.968 3.401 0.006", "H -1.300 4.002 -0.207", "H -1.710 3.057 1.256", "H -1.894 -1.118 2.850", "H -0.531 -1.308 2.103", "H -0.799 -3.814 -2.098", "H 0.168 -2.922 -1.255", "H -1.920 -1.814 0.859", "H -1.363 -0.990 -0.394"], "saddle 6": ["O -1.396 0.965 0.366", "Si 0.212 0.419 -0.397", "O 0.203 1.677 -1.492", "O -0.527 -1.010 -0.886", "Sn 1.431 0.534 1.920", "O 1.829 -0.136 -0.853", "O 1.981 -0.493 -2.288", "C 2.915 0.238 -2.925", "C 3.663 1.284 -2.162", "O 3.081 -0.029 -4.105", "O -4.890 -1.184 0.978", "O -0.816 -2.632 1.445", "O -2.467 -0.569 1.901", "H -1.388 1.851 0.764", "H -0.621 2.181 -1.545", "H -1.492 -0.973 -0.968", "H 1.673 -1.029 2.615", "H 2.987 1.278 1.903", "H 0.510 1.415 3.089", "H -4.981 -0.994 0.030", "H 4.391 1.758 -2.830", "H 2.961 2.032 -1.768", "H 4.172 0.831 -1.300", "H -1.915 -1.402 1.843", "H -5.591 -0.662 1.401", "H -0.574 -2.253 0.572", "H -0.021 -2.509 1.989", "H -1.951 0.210 1.149", "H -3.378 -0.798 1.554"], "intermediate 4": ["O -0.671 -0.942 -1.015", "Si 0.111 0.075 0.065", "O 1.627 0.601 -0.365", "O 0.947 -1.463 0.757", "Sn -0.878 0.636 2.411", "O -0.782 1.563 -0.413", "O -0.837 1.868 -1.861", "C 0.111 2.726 -2.271", "C -0.127 3.156 -3.688", "O 1.032 3.099 -1.566", "O -1.858 -3.401 -0.578", "O 2.796 -0.894 2.541", "O -0.623 -3.234 1.833", "H -1.319 -0.496 -1.582", "H 1.638 1.533 -0.653", "H 0.350 -2.162 1.194", "H -1.768 2.101 2.565", "H 0.386 0.718 3.586", "H -1.925 -0.626 2.949", "H 3.546 -0.401 2.172", "H 0.831 3.154 -4.226", "H -0.509 4.190 -3.663", "H -0.859 2.515 -4.196", "H -1.407 -2.558 -0.817", "H -1.475 -4.070 -1.165", "H 2.350 -0.261 3.130", "H 1.692 -1.264 1.407", "H -1.214 -2.736 2.422", "H -1.166 -3.428 1.026"], "saddle 7": ["O -0.530 -1.065 -1.079", "Si 0.200 -0.015 0.002", "O 1.698 0.546 -0.428", "O 0.999 -1.468 0.808", "Sn -0.929 0.710 2.291", "O -0.763 1.405 -0.367", "O -0.894 1.848 -1.891", "C 0.050 2.692 -2.279", "C -0.245 3.274 -3.636", "O 1.041 2.974 -1.615", "O -1.789 -3.467 -0.516", "O 2.787 -0.852 2.600", "O -0.562 -3.214 1.879", "H -1.162 -0.634 -1.675", "H 1.663 1.467 -0.761", "H 0.387 -2.157 1.257", "H -1.061 2.395 2.606", "H -0.005 0.048 3.594", "H -2.516 0.052 2.434", "H 3.525 -0.330 2.245", "H 0.682 3.288 -4.227", "H -0.576 4.314 -3.485", "H -1.032 2.720 -4.163", "H -1.314 -2.652 -0.804", "H -1.430 -4.180 -1.066", "H 2.331 -0.254 3.215", "H 1.724 -1.233 1.477", "H -1.168 -2.781 2.502", "H -1.111 -3.431 1.081"], "saddle 8": ["O 1.609 -0.135 1.389", "Si 0.624 -1.443 1.756", "O 1.498 -2.007 3.072", "O 0.736 -2.726 0.713", "Sn -1.709 -0.852 2.665", "O -0.601 -0.624 -0.246", "O 0.366 -0.244 -1.252", "C -0.081 -0.190 -2.502", "C -1.464 -0.664 -2.805", "O 0.702 0.268 -3.336", "O 1.135 2.202 0.345", "O -1.351 1.856 0.054", "O 2.154 2.276 -2.025", "H 2.405 -0.078 1.943", "H 1.191 -2.824 3.491", "H 0.213 -2.558 -0.090", "H -1.873 0.838 2.941", "H -2.002 -1.633 4.173", "H -2.985 -1.314 1.612", "H -1.201 0.855 -0.021", "H -2.193 -0.005 -2.308", "H -1.624 -0.648 -3.889", "H -1.617 -1.675 -2.401", "H 1.352 1.295 0.743", "H 1.555 2.230 -0.591", "H 0.099 2.178 0.226", "H -1.811 1.978 0.900", "H 1.762 1.532 -2.541", "H 3.110 2.112 -2.017"]}, "run_times": ["search by a learned potential (OrbMol-v2) plus a model of solvation, 3 runs (29 atoms): 407 to 554 s each on 32 vCPUs (AMD EPYC, Intel Xeon).", "convergence of saddles, with the descents to their ends, by B3LYP-D4 in C-PCM water, in PySCF, 14 runs (29 atoms): 359 to 5,358 s each on 16 vCPUs (AMD EPYC, Intel Xeon).", "relaxation of the lowest candidates by B3LYP-D4 in C-PCM water, in PySCF, 7 runs (29 atoms): 179 to 2,371 s each on 16 vCPUs (AMD EPYC, Intel Xeon).", "vibrations by B3LYP-D4 in C-PCM water, in PySCF, 15 runs (29 atoms): 563 to 1,435 s each on 32 vCPUs (AMD EPYC, Intel Xeon).", "def2-TZVPD single points in PySCF, in four functionals in SMD water, and in ωB97M-V also in C-PCM and a vacuum, 18 runs (29 atoms): 613 to 1,119 s each on 8 vCPUs (AMD EPYC, Intel Xeon).", "search by a learned potential (OrbMol-v2) plus a model of solvation, 4 runs (11 to 18 atoms): 86 to 634 s each on 16 vCPUs (AMD EPYC).", "relaxation of the lowest candidates by B3LYP-D4 in C-PCM water, in PySCF, 5 runs (8 to 18 atoms): 30 to 246 s each on 4 vCPUs (AMD EPYC).", "vibrations by B3LYP-D4 in C-PCM water, in PySCF, 4 runs (8 to 12 atoms): 50 to 256 s each on 4 vCPUs (AMD EPYC).", "vibrations by B3LYP-D4 in C-PCM water, in PySCF (18 atoms): 214 s on 16 vCPUs (AMD EPYC).", "search by a learned potential (OrbMol-v2) plus a model of solvation, 2 runs (8 to 9 atoms): 22 to 279 s each on 4 vCPUs (AMD EPYC).", "def2-TZVPD single points in PySCF, in four functionals in SMD water, and in ωB97M-V also in C-PCM and a vacuum, 5 runs (8 to 18 atoms): 44 to 325 s each on 4 vCPUs (AMD EPYC, Intel Xeon)."]}